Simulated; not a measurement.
{"formula": "Na4BaBi2", "space_group": "R-3m", "property": "refractive index and optical absorption", "method": {"name": "r²SCAN with spin–orbit coupling, by independent particles, with the shift that would give HSE06's gap without the coupling, and without excitons, local fields or phonons", "program": "dft", "known_error": "In our tests it missed 15 measured gaps of compounds of Tl, Pb or Bi by 0.4 eV on average, mostly too low, and eight refractive indices were 4% too high."}, "notes": ["Each transition is smeared by 0.1 eV, which limits how well an onset is placed.", "The remaining notes are on the crystal's structure and ground state.", "The ground state's two gaps alone don't show whether spin–orbit coupling has inverted the bands.", "Without spin–orbit coupling, the gap in r²SCAN+rVV10 of a compound of Pb, Bi or Po can be far wider than the real one, as it is in PbTe and Bi₂Te₃.", "With spin–orbit coupling a gap in r²SCAN+rVV10 is usually too narrow, unless the bands are inverted, so it needn't be nearer the real one than the gap without."], "values": {"refractive_index_at_long_wavelengths": 3.64, "electronic_permittivity": 13.3, "refractive_index_at_589_nm": 3.14, "refractive_index_at_589_nm_by_polarisation": {"across c": 3.13, "along c": 3.17}, "birefringence_at_long_wavelengths": 0.059, "birefringence_at_589_nm": 0.036, "abbe_number": null, "onset_of_direct_absorption_at_1_per_μm_eV": 0.38, "onset_above_band_gap_eV": 0.23, "onset_of_direct_absorption_at_10_per_μm_eV": 1.51, "direct_absorption_at_589_nm_per_μm": 38, "efficiency_of_an_ideal_solar_cell_0.5_μm_thick_by_direct_absorption_percent": 0.6}, "structure": {"cell": {"a": 5.356, "c": 27.536}, "sites": [["Na", "6c", 0, 0, 0.1379], ["Na", "6c", 0, 0, 0.4188], ["Ba", "3a", 0, 0, 0], ["Bi", "6c", 0, 0, 0.2551]], "relaxed_in": "r²SCAN+rVV10", "starting_structure": "a calculated one from the Alexandria database"}, "ground_state": {"method": "r²SCAN+rVV10", "program": "dft", "energy_above_hull_meV_per_atom": 13, "magnetic_order": "none"}, "notes_on_the_results": {"notes": ["Every transition is moved down by 0.07 eV, which without the coupling would make the least direct gap 0.67 eV, as in HSE06. The coupling narrows r²SCAN's least direct gap by 0.50 eV, to 0.23 eV, which the shift makes 0.16 eV. It narrows r²SCAN's band gap by 0.47 eV, and the same change turns the 0.63 eV in HSE06 into 0.16 eV.", "The polarisations' onsets lie close together: their spread, from where one reaches 1 per μm to where all do, is 0.03 eV.", "Up to 7 eV, the mean ε₂, smoothed by 0.1 eV, has a peak of 13 at 1.9 eV.", "Light of 589 nm lies above the direct gap, so the index there is the real part of a complex one, which we haven't tested and which can change fast with the wavelength. The mean index doesn't rise from 656 nm to 486, where it is 3.58 and 2.83, so it has no Abbe number.", "Sunlight (AM1.5G) offers 69.0 mA/cm² above the band gap of 0.16 eV, of which a film 500 nm thick on a mirror, with no reflection at its front, absorbs 65.9. With only the radiative loss of a perfect absorber with that gap, a film's efficiency would be 0.6%.", "Without the coupling, by the same functional and shift, absorption would reach 1 per μm at 0.76 eV, which is 0.13 eV above its band gap of 0.63 eV; at 589 nm the absorption would be 45 per μm and the index 4.34; a film's efficiency would be 18.7%."]}, "run_times": {"this_property": ["r²SCAN single point, 2 runs (7 atoms): 5 s (49 k-points) and 9 s (196 k-points) on 4 vCPUs (Intel Xeon).", "r²SCAN single point with band energies, 3 runs (7 atoms, 108 k-points): from 7 s (bands at 14 k-points) to 17 s (bands at 68 k-points) on 4 vCPUs (Intel Xeon), summing to 32 s.", "HSE06 single point with band energies (7 atoms, 64 k-points, bands at 2 k-points): 19 s on 16 vCPUs (Intel Xeon).", "r²SCAN+SOC single point with band energies (7 atoms, 64 k-points, with a search for the band edges over many further k-points): 11 s on 16 vCPUs (Intel Xeon).", "r²SCAN+SOC ground state and band symmetries (7 atoms, 6×6×6 k-mesh): 43 s on 16 vCPUs (Intel Xeon).", "r²SCAN+SOC single point with independent-particle optics (7 atoms, 256 k-points, 6,912-point k-mesh for the optics, 166 bands): 11 min on 16 vCPUs (Intel Xeon).", "r²SCAN single point with independent-particle optics (7 atoms, 256 k-points, 6,912-point k-mesh for the optics, 83 bands): 50 s on 16 vCPUs (Intel Xeon).", "r²SCAN single point with independent-particle optics (7 atoms, 196 k-points, 83 bands, k·p interpolation between the k-points): 37 s on 4 vCPUs (Intel Xeon).", "Together these used 3.5 vCPU-hours."]}}